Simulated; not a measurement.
{"property": "charge levels of a point defect", "host": "Hf₀.₅Zr₀.₅O₂ in hafnia's polar orthorhombic form, with Hf and Zr in alternate (001) planes", "formula": "HfZrO4", "space_group": "Pc", "defect": "Mg on a site of Hf", "symbol": "Mg_Hf", "method": "The defects' values and the gaps are calculated by DFT, and not measured. The main ones are the hybrid HSE06's, with PBE0's and r²SCAN's beside them where those were obtained. The program is the DFT code, a plane-wave PAW code, at 420 eV, with one mean-value k-point in each supercell. In every functional the cell is held at r²SCAN's lattice, and the host's sites and the distances between them are r²SCAN's. At each charge r²SCAN relaxed many starts in the small cell (sites, bonds made or broken, spins and random moves), and the best of those in the main cell. HSE06 then relaxed the best few at the charges that might be stable, with further starts where a carrier might settle on one atom. PBE0, whose gap is wider, relaxed HSE06's lowest states again. Charged cells have Kumagai and Oba's correction (Phys. Rev. B 89, 195205), by our own code, with the static permittivity. Band edges are the perfect crystal's in the same functional, a hybrid's from a coarse mesh plus r²SCAN's change to a fine one, and they aren't shifted to the measured gap. As a check of the size, r²SCAN's lowest structures were relaxed again in the large cell. There is no spin–orbit coupling, dispersion term or vibrational energy. Each run's spin is collinear and fixed. Open shells with no net spin were tried only on dangling bonds in a covalent crystal, or where some moments had turned over by themselves. Holes on separate anions were mostly tried only with parallel spins, so their net spin is undecided.", "known_error": "Against 60 measured levels of pairs, most of them in Si and none a deep one in an oxide, this method's HSE06 missed by 0.09 eV on average and by at most 0.42, so close levels or spins may be in the wrong order, and 14 of the 60 came out metastable or at or beyond a band's edge. Against 18 measured binding energies HSE06 missed by 0.21 eV on average and by at most 0.74, nearly always binding too strongly. Other functionals' values weren't checked against measurements. Levels in wide-gap oxides and nitrides are probably less sure, since they move with the share of exact exchange. The large cell moved about 95% of r²SCAN's levels and bindings by 0.09 eV or less, though it tends to move a layered host's further. Searching 61 defects again, with three times the random moves, found a lower state in HSE06 for 5 of them, by 0.2 to 0.5 eV, and at 7 of 183 stable charges.", "definitions": "Each charge has the lowest sites, shape and spin that were found for it, so a level may join states on unlike sites. Levels are thermodynamic. Stable charges, structures and unlabelled values are HSE06's. A level at or just beyond an edge is of a localised state, and may lie inside the real gap, above all where HSE06's is too narrow. Another functional's values are for the same charges, from its own valence band, and may lie outside its own gap. They're left out where no such state was obtained in it, or its lowest isn't counted. A state isn't counted if a carrier has over 30% of its weight spread on the far half of the atoms, so shallow, hydrogen-like levels are missing, and such a donor or acceptor shows as charged across the gap. Nor is one in which the host breaks down at an extreme charge, by joining its anions with more holes than the parts bring or by further atoms leaving their sites, though most that have a milder charge's shape do count, as do most pairs with v_O at +2. Such states weren't searched in full. A state's energy is its cell's less the perfect cell's, with its electrons exchanged at the valence band's top and no reservoir for its atoms. Its nearest atoms are in Å from its middle. An atom's moment is the spin in its share of the cell, which can be a neighbour's dangling bond's. A small v is a vacancy.", "notes_with_values_in_HSE06_unless_they_name_another_method": ["At charges of +5 and above the search is much less sure in this polar host. In HSE06, like defects in polar HfO₂ and Hf₀.₅Zr₀.₅O₂ differed there by up to 2 eV.", "Some of these results are doubtful; see the notes after them."], "band_gap_eV": {"HSE06": 5.58, "PBE0": 6.35, "r2SCAN": 4.47}, "stable_charges_in_HSE06": [1, 0, -1, -2], "charge_transition_levels": [{"transition": "(+1/0)", "above_valence_band_eV": {"HSE06": 0.79, "r2SCAN": 0.12, "r2SCAN_in_the_large_cell": 0.16}, "below_conduction_band_in_HSE06_eV": 4.79}, {"transition": "(0/-1)", "above_valence_band_eV": {"HSE06": 1.01, "PBE0": 1.39, "r2SCAN": 0.01, "r2SCAN_in_the_large_cell": -0.02}, "below_conduction_band_in_HSE06_eV": 4.57}, {"transition": "(-1/-2)", "above_valence_band_eV": {"HSE06": 1.07, "PBE0": 1.46, "r2SCAN": 0.4, "r2SCAN_in_the_large_cell": 0.38}, "below_conduction_band_in_HSE06_eV": 4.51}], "states": [{"method": "HSE06", "charge": 1, "stable_for_fermi_levels_eV": [0.0, 0.79], "net_spin_μB": 1, "structure": "One O lies between the sites, with 1 O at 1.44 Å, 1 Mg at 2.02 Å and 1 Zr at 2.14 Å. One Mg lies 0.30 Å from a 7-fold site of Hf, with 6 O at 1.96 to 2.29 Å. A 4-fold site of O is empty, 1.28 Å from the O and 2.38 Å from the Mg. Those two atoms are 2.02 Å apart. Of the host's other atoms, these have drawn together: Zr–O from 3.23 to 2.50 Å. Its largest moments, in μB, are 0.81 on O.", "energy_eV": {"HSE06": 13804.696}, "of_which_Kumagai_Oba_correction_eV": -0.152, "nearest_atoms": ["O 0.37 -0.50 0.51", "Mg 0.53 0.82 -1.01", "O 1.77 -0.77 0.63", "O -0.48 2.39 -1.60", "O 2.22 1.78 -1.62", "O 1.61 -0.73 -2.01", "Zr 0.33 -1.96 2.07", "O -1.16 -0.39 -1.92", "O 1.13 1.74 0.99", "O -3.20 -0.51 0.51", "Hf -2.15 -1.80 -0.76", "Zr -2.50 0.81 1.95", "O -1.51 -2.62 1.07", "O -1.11 -0.40 2.95", "O -1.50 2.27 0.97", "O 1.54 -0.60 3.11"], "next_state_found": {"method": "HSE06", "higher_by_eV": {"HSE06": 0.07}, "net_spin_μB": 1, "structure": "One Mg lies on a 7-fold site of Hf, with 7 O at 2.03 to 2.33 Å. Of the host's other atoms, these have drawn together: O–O from 2.79 to 1.46 Å. Of the host's other atoms, these have drawn apart: Hf–O from 2.24 to 3.25 Å. Its largest moments, in μB, are 0.84 on O."}}, {"method": "HSE06", "charge": 0, "stable_for_fermi_levels_eV": [0.79, 1.01], "net_spin_μB": 0, "structure": "One O lies between the sites, with 1 O at 1.44 Å, 1 Mg at 2.02 Å and 1 Zr at 2.10 Å. One Mg lies on a 7-fold site of Hf, with 7 O at 1.97 to 2.52 Å. A 4-fold site of O is empty, 1.25 Å from the O and 2.34 Å from the Mg. Those two atoms are 2.02 Å apart. Of the host's other atoms, these have drawn together: Zr–O from 3.23 to 2.52 Å.", "energy_eV": {"HSE06": 13805.486}, "of_which_Kumagai_Oba_correction_eV": 0, "nearest_atoms": ["O 0.31 -0.63 0.39", "Mg 0.58 0.92 -0.88", "O 1.73 -0.78 0.59", "O -0.46 2.41 -1.61", "O 2.25 1.80 -1.60", "Zr 0.33 -1.93 2.04", "O 1.11 1.75 1.05", "O 1.62 -0.70 -2.03", "Hf -2.14 -1.77 -0.78", "O -3.20 -0.49 0.50", "O -1.16 -0.39 -1.96", "Zr -2.51 0.84 1.93", "O -1.11 -0.37 2.93", "O -1.52 -2.61 1.06", "O -1.56 2.31 0.96", "O 1.54 -0.59 3.09"], "next_state_found": {"method": "HSE06", "higher_by_eV": {"HSE06": 0.05}, "net_spin_μB": 0, "structure": "One Mg lies on a 7-fold site of Hf, with 6 O at 2.00 to 2.27 Å. Of the host's other atoms, these have drawn together: O–O from 2.79 to 1.46 Å. Of the host's other atoms, these have drawn apart: Hf–O from 2.24 to 3.26 Å."}}, {"method": "HSE06", "charge": -1, "stable_for_fermi_levels_eV": [1.01, 1.07], "net_spin_μB": 1, "structure": "One Mg lies on a 7-fold site of Hf, with 7 O at 2.10 to 2.53 Å. Its largest moments, in μB, are 0.85 on O.", "energy_eV": {"HSE06": 13806.501}, "of_which_Kumagai_Oba_correction_eV": 0.29, "nearest_atoms": ["Mg 0.00 0.00 0.00", "O -1.51 0.95 1.12", "O -1.01 -1.63 -0.87", "O 0.44 -1.08 1.78", "O 1.17 1.33 1.17", "O 1.61 -1.11 -0.90", "O 1.00 1.36 -1.42", "O -1.77 1.02 -1.48"], "next_state_found": {"method": "HSE06", "higher_by_eV": {"HSE06": 0.16}, "net_spin_μB": 1, "structure": "One Mg lies on a 7-fold site of Hf, with 7 O at 2.05 to 2.46 Å. Its largest moments, in μB, are 0.81 on O."}}, {"method": "HSE06", "charge": -2, "stable_for_fermi_levels_eV": [1.07, 5.58], "net_spin_μB": 0, "structure": "One Mg lies on a 7-fold site of Hf, with 7 O at 2.07 to 2.54 Å.", "energy_eV": {"HSE06": 13807.569}, "of_which_Kumagai_Oba_correction_eV": 0.709, "nearest_atoms": ["Mg 0.00 0.00 0.00", "O -0.97 -1.61 -0.86", "O 0.51 -0.95 1.82", "O -1.45 1.07 1.14", "O 1.71 -0.99 -0.89", "O 1.23 1.46 1.19", "O 1.07 1.49 -1.40", "O -1.72 1.18 -1.45"]}, {"method": "HSE06", "charge": -3, "stable_for_fermi_levels_eV": null, "net_spin_μB": 1, "structure": "One Mg lies on a 7-fold site of Hf, with 7 O at 2.06 to 2.53 Å. Its largest moments, in μB, are 0.35 on Zr.", "energy_eV": {"HSE06": 13813.44}, "of_which_Kumagai_Oba_correction_eV": 1.238}, {"method": "HSE06", "charge": -4, "stable_for_fermi_levels_eV": null, "net_spin_μB": 0, "structure": "One Mg lies on a 7-fold site of Hf, with 7 O at 2.05 to 2.48 Å. Of the host's other atoms, these have drawn together: Hf–O from 3.28 to 2.29 Å.", "energy_eV": {"HSE06": 13818.881}, "of_which_Kumagai_Oba_correction_eV": 1.813}, {"method": "HSE06", "charge": -5, "stable_for_fermi_levels_eV": null, "net_spin_μB": 1, "structure": "One Mg lies on a 7-fold site of Hf, with 7 O at 2.01 to 2.42 Å. Of the host's other atoms, these have drawn together: Zr–Zr from 3.76 to 3.04 Å and Hf–O from 3.28 to 2.25 Å. Its largest moments, in μB, are 0.33 on Zr and 0.30 on Zr.", "energy_eV": {"HSE06": 13824.671}, "of_which_Kumagai_Oba_correction_eV": 2.581}, {"method": "HSE06", "charge": -6, "stable_for_fermi_levels_eV": null, "net_spin_μB": 0, "structure": "One Mg lies on a 7-fold site of Hf, with 7 O at 2.04 to 2.52 Å. Of the host's other atoms, these have drawn together: Zr–Zr from 3.76 to 3.02 Å, O–Hf from 3.28 to 2.52 Å and Zr–O from 3.45 to 2.55 Å. Of the host's other atoms, these have drawn apart: Zr–O from 2.26 to 3.02 Å.", "energy_eV": {"HSE06": 13830.372}, "of_which_Kumagai_Oba_correction_eV": 3.484}, {"method": "HSE06", "charge": -7, "stable_for_fermi_levels_eV": null, "net_spin_μB": 1, "structure": "One Mg lies on a 7-fold site of Hf, with 7 O at 2.04 to 2.47 Å. Of the host's other atoms, these have drawn together: Hf–O from 3.28 to 2.32 Å, Zr–Zr from 3.76 to 3.01 Å and O–Zr from 3.45 to 2.64 Å. Its largest moments, in μB, are 0.35 on Zr.", "energy_eV": {"HSE06": 13836.461}, "of_which_Kumagai_Oba_correction_eV": 4.486}, {"method": "HSE06", "charge": -8, "stable_for_fermi_levels_eV": null, "net_spin_μB": 0, "structure": "One Mg lies on a 7-fold site of Hf, with 8 O at 2.04 to 2.62 Å. Of the host's other atoms, these have drawn together: Hf–O from 3.28 to 2.31 Å, Zr–Zr from 3.76 to 2.95 Å and O–Zr from 3.45 to 2.52 Å. Of the host's other atoms, these have drawn apart: Zr–O from 2.26 to 2.94 Å.", "energy_eV": {"HSE06": 13842.627}, "of_which_Kumagai_Oba_correction_eV": 5.545}], "search": {"charges_tried": [-8, -7, -6, -5, -4, -3, -2, -1, 0, 1, 2], "r2SCAN_relaxations_in_the_small_cell": 794, "r2SCAN_relaxations_in_the_main_cell": 83, "HSE06_relaxations": 67}, "host_crystal": {"lattice": "relaxed in r²SCAN", "primitive_cell_Å": ["0.0000 5.0513 0.0000", "-0.0078 0.0000 5.0786", "5.2656 0.0000 -0.0080"], "atoms_Å": ["Hf 0.1747 1.1744 0.0010", "Zr 5.1052 3.8692 2.5347", "Zr 2.4724 1.1821 2.5387", "Hf 2.8075 3.8769 -0.0031", "O 0.6838 2.1651 1.8207", "O 4.5383 2.8609 4.3656", "O 1.9054 2.1904 4.3696", "O 3.3166 2.8862 1.8166", "O 1.2180 4.8622 3.8199", "O 4.0558 0.1906 1.2611", "O 1.4230 4.8608 1.2651", "O 3.8508 0.1891 3.8159"], "static_permittivity_in_r2SCAN_xx_yy_zz": [20.5, 25.8, 24.5], "supercells": {"small": {"atoms": 96, "nearest_image_Å": 10.5}, "main": {"atoms": 144, "nearest_image_Å": 12.5, "matrix": [[-2, 1, -1], [1, -2, -1], [-1, -2, 1]], "k_point": [0.188, 0.187, -0.25]}, "large": {"atoms": 312, "nearest_image_Å": 16}}}, "notes_on_the_results": {"notes_with_values_in_HSE06_unless_they_name_another_method": ["Mg_Hf(+1) has more of the host's atoms off their sites than at -2, so its further carriers may be held by the rearranged host as much as by the defect.", "Mg_Hf(+1) wasn't searched in full, and its shape wasn't carried to further charges or to pairs, so a pair's binding against it may be too weak.", "Mg_Hf(0) has more of the host's atoms off their sites than at -2, so its further carriers may be held by the rearranged host as much as by the defect.", "Mg_Hf(+2) has a state in which atoms of the host have joined or left their sites to take the further holes, which isn't counted. It would lie under the less positive charges for a Fermi level below 1.08 eV.", "In HSE06 the host traps a hole by itself, 0.34 eV from the band's edge, so a further one that a defect holds no more than 0.05 eV deeper isn't counted."]}, "run_times": ["search of many r²SCAN relaxations, four at a time, in the small cell, 11 runs (96 atoms): 1,076 to 5,594 s each on 16 vCPUs (AMD EPYC).", "r²SCAN relaxation, in the main cell, 84 runs: 70 to 790 s each on 8 vCPUs (AMD EPYC).", "HSE06 band edges, in the primitive cell (12 atoms): 27 s on 32 vCPUs (AMD EPYC).", "r²SCAN band edges, in the primitive cell, 2 runs (12 atoms): 9 to 48 s each on 32 vCPUs (AMD EPYC).", "HSE06 relaxation, in the main cell, 68 runs: 7 to 30 s each on one H100.", "r²SCAN relaxation, in the large cell: 78 s on 32 vCPUs (AMD EPYC).", "r²SCAN relaxation, in the large cell, 10 runs: 6 to 30 s each on one H100.", "PBE0 relaxation, in the main cell, 12 runs: 6 to 16 s each on one H100.", "PBE0 band edges, in the primitive cell (12 atoms): 24 s on 32 vCPUs (AMD EPYC)."]}